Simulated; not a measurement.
{"formula": "Y3Al5O12", "space_group": "Ia-3d", "property": "the optical frequencies, with the atoms that move in each", "method": {"name": "lattice dynamics at Γ, starting from the crystal as relaxed in revPBE+D3", "program": "our DFT code", "run_in": "revPBE+D3", "as_run": ["Our DFT code calculated the vibrations at Γ by perturbation theory in revPBE+D3, for the relaxed crystal."], "in_general": "The harmonic frequencies at the zone centre of the primitive cell are calculated in the ground state's own method and magnetic order, for a metal or an insulator. They leave out the longitudinal shift, anharmonicity and the rest of the zone, so they can't show that a crystal is stable. Against 15 or more crystals' measurements, r²SCAN's and HSE06's highest frequency was typically 2 or 3% off, more if soft. Our DFT code gives the force constants, or VASP the forces on displaced atoms, from which our own scripts take them. The scripts impose the crystal's symmetry and the acoustic sum rule, and find the modes."}, "notes": ["Our DFT code calculated the vibrations at Γ by perturbation theory in revPBE+D3, for the relaxed crystal."], "values": {"lowest_optical_vibration_at_Γ_in_cm⁻¹": 117, "highest_vibration_at_Γ_without_the_longitudinal_shift_in_cm⁻¹": 852}, "structure": {"cell": {"a": 12.026}, "sites": [["Y", "24c", 0.125, 0, 0.25], ["Al", "16a", 0, 0, 0], ["Al", "24d", 0.375, 0, 0.25], ["O", "96h", 0.0306, 0.0514, 0.6489]], "relaxed_in": "revPBE+D3", "starting_structure": "a measured one from the Crystallography Open Database"}, "notes_on_the_results": {"notes": ["Optical vibrations at Γ in cm⁻¹, each with the element that has the largest share of its kinetic energy: 117 (×3, 81% Y), 129 (×3, 87% Y), 137 (×3, 94% Y), 139 (×3, 92% Y), 144 (×3, 91% Y), 155 (×2, 68% Y), 156 (×3, 64% Y), 162 (50% Y), 169 (×3, 37% Al), 170 (76% Y), 181 (×3, 70% Y), 210 (×2, 64% Y), 210 (×3, 77% Y), 211 (×3, 38% Al), 214 (×3, 47% Y), 216 (×3, 46% Al), 234 (×3, 51% O), 249 (×2, 40% Al), 252 (×3, 63% O), 254 (×3, 40% Y), 255 (60% O), 268 (×3, 66% Al), 275 (×3, 48% O), 283 (×3, 61% O), 285 (×3, 78% O), 295 (×3, 93% O), 301 (×3, 74% O), 306 (×2, 100% O), 310 (55% O), 317 (×3, 46% Al), 322 (86% O), 323 (×3, 55% O), 329 (×2, 56% Al), 330 (×2, 74% O), 348 (×3, 67% O), 354 (×3, 82% O), 357 (×2, 89% O), 359 (×3, 71% O), 360 (×3, 54% O), 362 (100% O), 369 (×3, 77% O), 373 (×3, 93% O), 374 (×3, 78% O), 376 (88% O), 379 (×3, 58% O), 388 (×2, 84% O), 390 (57% Al), 396 (×3, 94% O), 402 (×3, 83% O), 416 (62% O), 426 (×3, 53% O), 426 (×3, 70% O), 428 (×3, 66% O), 429 (×2, 63% Al), 433 (×2, 82% O), 433 (73% O), 436 (×3, 92% O), 443 (×3, 64% Al), 459 (×3, 92% O), 459 (×3, 63% O), 460 (83% Al), 464 (×3, 66% Al), 498 (×3, 92% O), 501 (69% O), 503 (×3, 56% Al), 506 (×2, 85% O), 514 (×2, 81% O), 518 (×2, 86% O), 523 (×3, 93% O), 530 (×3, 96% O), 545 (100% O), 551 (×3, 60% O), 553 (×3, 70% O), 566 (×3, 72% O), 579 (×3, 83% O), 594 (×2, 75% O), 634 (70% O), 677 (×3, 66% O), 689 (×3, 66% O), 689 (×3, 66% O), 693 (×3, 73% O), 702 (×2, 100% O), 716 (×3, 60% O), 716 (×3, 92% O), 719 (×3, 66% O), 741 (×3, 70% O), 742 (×2, 80% O), 749 (98% O), 749 (×2, 64% O), 751 (×2, 55% O), 770 (100% O), 772 (×3, 82% O), 780 (×3, 66% O), 782 (×3, 79% O), 834 (68% O), 846 (×3, 68% O), 852 (60% O). In a polar crystal these are the transverse frequencies.", "Each element's frequency in cm⁻¹, if one of its atoms moved in every primitive cell, all in step, with the other atoms held, as a root mean square over sites and directions: Y 212, Al 482 and O 508. The root mean square of all the frequencies at Γ, with the three acoustic ones as zero, is 468 cm⁻¹."]}, "run_times": {"this_calculation": ["Our DFT code, revPBE+D3 DFPT Γ-point phonons with their ground state (80 atoms, 3×3×3 k-mesh): 1.8 min on 16 vCPUs (AMD EPYC)."]}}